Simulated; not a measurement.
{"material": "amorphous Nb₀.₆Y₀.₄O₁.₈N₀.₂ on 4H-SiC", "family": "amorphous insulators on GaN and silicon carbide", "design": {"channel": "4H-SiC", "host": "Nb", "guest": "Y", "share": 0.4, "nitrogen": 0.1}, "what": "one cell of amorphous Nb₀.₆Y₀.₄O₁.₈N₀.₂", "formula": "Nb21Y14N7O63", "method": "Quenched from the melt with the learned potential PET-MAD, which also gave the vibrations, and relaxed with its cell in r²SCAN (our DFT code). The gap with vibrations is from one snapshot, so its difference from the gap at rest is noisy. A gap is at Γ. It passes over one filled level for every 20 anions, and up to as many empty ones that are spread over fewer than ten atoms. The optical permittivity is from r²SCAN in VASP.", "check_against_measurements": {"summary": "Barriers for holes were compared with 18 photoemission values from three groups, mostly of simple oxides on GaN. A change of insulator within one group's values was 0.63 eV off, against 1.03 eV for predicting no change, but among the metal oxides alone it was hardly better than predicting no change. Barriers for electrons failed the same check (1.6 eV off, no better than no change), and oxynitrides, the interface's own dipole and the other properties are unchecked.", "properties": {"barrier for holes": {"bar": "missed, with an error in a change of 0.63 eV, where 0.5 was allowed and predicting no change gives 1.03", "least_change_taken_as_resolved": "0.65 eV"}}, "failed": {"barrier for electrons": "an error in a change of 1.63 eV, against a bar of 0.50 and 1.60 for predicting no change"}}, "known_limit": "Against 12 measured cases on GaN and SiC, ten of this method's conduction edges were within about 0.8 eV, as often high as low. MgO's was about 3 eV too low, and that of an oxide of Al and Ti 1.5 eV too high. So a change in the barrier for electrons between insulators was no better than predicting none.", "caveats": ["By our own rule, a cell is partly crystallised if its cations' strongest Bragg peak is over half a perfect crystal's. Glassy ones have 0.15 to 0.4 of it, and some lie between.", "The hybrid's gaps of these glasses can miss those of real films by about 2 eV either way. Silica's is 9.9 eV against a measured 8.9 (Afanas'ev and Stesmans, 2000), and MgO's barriers on GaN are 2.3 eV for holes and 0.1 for electrons, against a measured 1.2 and 2.8 (Supardan and colleagues, 2019)."], "quench_ps": 14.1, "partly_crystallised": false, "gap_ev": {"r2scan": 3.208, "hse06": 4.148, "dielectric_dependent_pbe0": 4.71, "dielectric_dependent_pbe0_with_vibrations": 4.604}, "cations": {"Nb": {"anions_around": 5.619, "median_bond_angstrom": 1.992}, "Y": {"anions_around": 7.143, "median_bond_angstrom": 2.301}}, "largest_force_left_ev_angstrom": 0.05, "structure_from_learned_potential": {"lattice_angstrom": [[11.485, 0.0, 0.0], [0.0, 11.485, 0.0], [0.0, 0.0, 11.485]], "sites_fractional": [["Nb", 0.7786, 0.3289, 0.7153], ["O", 0.2165, 0.3792, 0.4555], ["Nb", 0.3728, 0.4584, 0.4175], ["Y", 0.9156, 0.5952, 0.0983], ["Nb", 0.2091, 0.3775, 0.6431], ["O", 0.3771, 0.4328, 0.9724], ["O", 0.5815, 0.4527, 0.3772], ["Y", 0.4693, 0.3407, 0.8151], ["Y", 0.7795, 0.7486, 0.6206], ["O", 0.1517, 0.5054, 0.7288], ["Y", 0.4261, 0.6242, 0.0044], ["O", 0.5842, 0.3657, 0.1638], ["N", 0.0946, 0.0573, 0.5054], ["O", 0.483, 0.9044, 0.3242], ["O", 0.0941, 0.2897, 0.9952], ["O", 0.7774, 0.9056, 0.7273], ["O", 0.3801, 0.4449, 0.5887], ["Nb", 0.5813, 0.0821, 0.0243], ["O", 0.8191, 0.6266, 0.9273], ["N", 0.781, 0.1684, 0.7274], ["O", 0.7304, 0.1996, 0.0649], ["Nb", 0.0299, 0.919, 0.8899], ["O", 0.0676, 0.7521, 0.8987], ["Nb", 0.93, 0.5655, 0.8048], ["Nb", 0.3902, 0.9786, 0.8588], ["O", 0.2763, 0.3206, 0.7808], ["Y", 0.3881, 0.7286, 0.3047], ["O", 0.3357, 0.7679, 0.1168], ["O", 0.8323, 0.6527, 0.4517], ["O", 0.3704, 0.0011, 0.683], ["O", 0.8673, 0.757, 0.1989], ["O", 0.8276, 0.4098, 0.0559], ["O", 0.2405, 0.8594, 0.3228], ["O", 0.4455, 0.5658, 0.1927], ["Nb", 0.124, 0.1341, 0.0144], ["N", 0.1316, 0.9312, 0.0254], ["O", 0.5171, 0.5224, 0.7668], ["Y", 0.8373, 0.4566, 0.4089], ["Nb", 0.7549, 0.7409, 0.3204], ["O", 0.6026, 0.0054, 0.5808], ["O", 0.2642, 0.1528, 0.1037], ["O", 0.9872, 0.1138, 0.1034], ["Nb", 0.1839, 0.7651, 0.0371], ["Nb", 0.6205, 0.9678, 0.3999], ["O", 0.7896, 0.3126, 0.3024], ["Nb", 0.4414, 0.1189, 0.5818], ["O", 0.599, 0.6989, 0.6175], ["N", 0.5662, 0.0346, 0.8506], ["Nb", 0.6004, 0.5236, 0.2337], ["O", 0.4951, 0.1126, 0.4251], ["O", 0.9847, 0.4639, 0.2257], ["O", 0.0909, 0.685, 0.1345], ["O", 0.7649, 0.5633, 0.2457], ["Y", 0.9146, 0.28, 0.1691], ["Y", 0.8612, 0.9465, 0.139], ["O", 0.0019, 0.9709, 0.2755], ["O", 0.5968, 0.692, 0.2898], ["N", 0.2955, 0.1936, 0.5613], ["O", 0.7153, 0.8414, 0.4654], ["O", 0.2123, 0.4083, 0.1622], ["Y", 0.1895, 0.7271, 0.7476], ["O", 0.687, 0.9777, 0.064], ["O", 0.0539, 0.0905, 0.861], ["O", 0.7655, 0.5833, 0.7295], ["Y", 0.3872, 0.3056, 0.1221], ["Nb", 0.47, 0.6125, 0.6287], ["N", 0.9755, 0.6711, 0.6766], ["O", 0.5685, 0.7058, 0.8932], ["O", 0.8858, 0.9109, 0.954], ["O", 0.1854, 0.6827, 0.5525], ["O", 0.4362, 0.986, 0.0257], ["Nb", 0.6822, 0.3486, 0.0147], ["O", 0.2335, 0.0879, 0.3268], ["Nb", 0.6831, 0.0338, 0.7266], ["Nb", 0.1737, 0.1842, 0.4383], ["O", 0.2487, 0.6322, 0.9389], ["Nb", 0.0352, 0.6609, 0.5191], ["N", 0.6789, 0.3857, 0.8477], ["Nb", 0.6614, 0.5824, 0.8656], ["O", 0.5048, 0.1375, 0.177], ["O", 0.4033, 0.3315, 0.3208], ["O", 0.0725, 0.2787, 0.3234], ["Y", 0.1677, 0.0864, 0.7], ["O", 0.3693, 0.7086, 0.6931], ["O", 0.7137, 0.8929, 0.2666], ["Y", 0.3572, 0.0036, 0.2036], ["O", 0.2598, 0.5517, 0.3377], ["O", 0.2782, 0.0926, 0.8739], ["O", 0.4364, 0.6148, 0.4578], ["O", 0.0177, 0.5314, 0.939], ["O", 0.0914, 0.273, 0.6264], ["O", 0.1082, 0.9063, 0.7326], ["O", 0.6195, 0.5282, 0.0261], ["Nb", 0.1306, 0.4356, 0.2954], ["O", 0.7087, 0.09, 0.3542], ["O", 0.3154, 0.8397, 0.874], ["Nb", 0.1046, 0.9333, 0.3836], ["O", 0.7553, 0.3748, 0.5634], ["O", 0.0262, 0.5129, 0.444], ["O", 0.5258, 0.2507, 0.9738], ["Y", 0.6054, 0.2445, 0.3193], ["O", 0.5236, 0.2248, 0.6688], ["O", 0.9207, 0.4083, 0.7577], ["Y", 0.1891, 0.4436, 0.9258], ["O", 0.0119, 0.8085, 0.4468]]}, "structure_after_r2scan": {"lattice_angstrom": [[11.364, -0.31, 0.179], [-0.31, 11.737, -0.214], [0.179, -0.214, 11.286]], "sites_fractional": [["Nb", 0.7826, 0.3411, 0.7119], ["O", 0.2159, 0.3816, 0.4572], ["Nb", 0.3738, 0.4622, 0.4109], ["Y", 0.9206, 0.5847, 0.1071], ["Nb", 0.2103, 0.3798, 0.6438], ["O", 0.3812, 0.4314, 0.9758], ["O", 0.5737, 0.4565, 0.379], ["Y", 0.4689, 0.3479, 0.8101], ["Y", 0.7998, 0.7622, 0.6173], ["O", 0.164, 0.5126, 0.7249], ["Y", 0.432, 0.6193, 0.0102], ["O", 0.5803, 0.3667, 0.1633], ["N", 0.0721, 0.0608, 0.5181], ["O", 0.4844, 0.8961, 0.3252], ["O", 0.1005, 0.27, 0.9874], ["O", 0.7775, 0.9259, 0.7144], ["O", 0.386, 0.4475, 0.5848], ["Nb", 0.5867, 0.0874, 0.0224], ["O", 0.8318, 0.6221, 0.941], ["N", 0.7755, 0.1822, 0.7235], ["O", 0.7254, 0.207, 0.0543], ["Nb", 0.0315, 0.8953, 0.8881], ["O", 0.0676, 0.727, 0.8865], ["Nb", 0.9488, 0.5812, 0.8146], ["Nb", 0.3852, 0.9822, 0.8682], ["O", 0.2714, 0.3244, 0.7827], ["Y", 0.3691, 0.7301, 0.3165], ["O", 0.3373, 0.7591, 0.1205], ["O", 0.8404, 0.6594, 0.4473], ["O", 0.3596, 0.0075, 0.6851], ["O", 0.8723, 0.754, 0.1951], ["O", 0.8276, 0.4049, 0.0525], ["O", 0.2376, 0.8694, 0.327], ["O", 0.4418, 0.5631, 0.2023], ["Nb", 0.1225, 0.1219, 0.0184], ["N", 0.1218, 0.9106, 0.0287], ["O", 0.5182, 0.531, 0.7734], ["Y", 0.8351, 0.4637, 0.4045], ["Nb", 0.7605, 0.7415, 0.3215], ["O", 0.5958, 0.0122, 0.5719], ["O", 0.2561, 0.1449, 0.116], ["O", 0.9771, 0.1056, 0.1066], ["Nb", 0.1917, 0.7555, 0.0363], ["Nb", 0.6246, 0.9638, 0.3953], ["O", 0.7798, 0.314, 0.3014], ["Nb", 0.4286, 0.1203, 0.5775], ["O", 0.6246, 0.68, 0.6045], ["N", 0.5617, 0.0357, 0.8478], ["Nb", 0.5983, 0.5268, 0.2326], ["O", 0.4717, 0.1039, 0.4131], ["O", 0.9797, 0.4504, 0.2266], ["O", 0.0984, 0.6746, 0.1377], ["O", 0.7665, 0.5619, 0.249], ["Y", 0.9011, 0.2722, 0.1619], ["Y", 0.8637, 0.9355, 0.13], ["O", 0.9933, 0.9631, 0.2788], ["O", 0.6026, 0.6919, 0.2873], ["N", 0.286, 0.1956, 0.5652], ["O", 0.7222, 0.8468, 0.4654], ["O", 0.2064, 0.4014, 0.1567], ["Y", 0.2076, 0.7235, 0.735], ["O", 0.6896, 0.9896, 0.0629], ["O", 0.0442, 0.0632, 0.866], ["O", 0.7825, 0.6092, 0.7382], ["Y", 0.3832, 0.3007, 0.1184], ["Nb", 0.4827, 0.6111, 0.6261], ["N", 0.9935, 0.6705, 0.6677], ["O", 0.5842, 0.7063, 0.9086], ["O", 0.8801, 0.877, 0.9426], ["O", 0.2042, 0.6979, 0.5327], ["O", 0.4289, 0.9923, 0.0324], ["Nb", 0.6765, 0.3543, 0.011], ["O", 0.2146, 0.0896, 0.3374], ["Nb", 0.6804, 0.0434, 0.7165], ["Nb", 0.1515, 0.1886, 0.4533], ["O", 0.2579, 0.6277, 0.9364], ["Nb", 0.0476, 0.6688, 0.5099], ["N", 0.6774, 0.3993, 0.8426], ["Nb", 0.6725, 0.5874, 0.8684], ["O", 0.5062, 0.146, 0.1751], ["O", 0.3966, 0.3296, 0.316], ["O", 0.0623, 0.2748, 0.3311], ["Y", 0.1637, 0.0739, 0.7065], ["O", 0.3956, 0.7192, 0.6892], ["O", 0.721, 0.8907, 0.2639], ["Y", 0.3624, 0.0166, 0.2316], ["O", 0.2556, 0.547, 0.3376], ["O", 0.2692, 0.0893, 0.8861], ["O", 0.4365, 0.6183, 0.4564], ["O", 0.0231, 0.5189, 0.9447], ["O", 0.082, 0.283, 0.6181], ["O", 0.1198, 0.8927, 0.7306], ["O", 0.6253, 0.53, 0.0355], ["Nb", 0.125, 0.4272, 0.2989], ["O", 0.6976, 0.0948, 0.3491], ["O", 0.3126, 0.8399, 0.8768], ["Nb", 0.0976, 0.9427, 0.3867], ["O", 0.7505, 0.3838, 0.5628], ["O", 0.0277, 0.518, 0.4363], ["O", 0.5244, 0.2514, 0.9647], ["Y", 0.596, 0.2483, 0.3225], ["O", 0.5193, 0.227, 0.6608], ["O", 0.9237, 0.4286, 0.7514], ["Y", 0.1905, 0.4378, 0.9356], ["O", 0.0113, 0.8179, 0.4625]]}, "run_times": ["r²SCAN and HSE06 on the channel's crystal in our DFT code (8 atoms): 8 s on 16 vCPUs (Intel Xeon).", "melt, quench and vibrations of the glass with PET-MAD, 6 runs (105 atoms): 1,678 to 1,770 s each on 4 vCPUs (AMD EPYC).", "r²SCAN relaxation of the glass in our DFT code, 6 runs (105 atoms): 185 to 627 s each on 16 vCPUs (AMD EPYC, Intel Xeon).", "levels of the glass in our DFT code, once with HSE06 and twice with dielectric-dependent PBE0, 6 runs (105 atoms): 272 to 821 s each on 16 vCPUs (AMD EPYC, Intel Xeon).", "melt and quench of the insulator on the channel with PET-MAD, 10 runs (275 atoms): 678 to 1,442 s each on 16 vCPUs (AMD EPYC, Intel Xeon).", "r²SCAN relaxation of the stack in our DFT code, 10 runs (371 atoms): 176 to 492 s each on 16 vCPUs (AMD EPYC, Intel Xeon)."]}